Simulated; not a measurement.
{"formula": "Na5MnZr2F15", "space_group": "Cmcm", "property": "altermagnetism and spin splitting", "method": {"name": "r²SCAN+U (U = 1.7 eV on Mn)", "program": "dft", "known_error": "Its classing of a given order agreed with a second analysis for all 137 antiferromagnets in our tests, and r²SCAN overstated the largest splitting by 40% in the one metal that we set against photoemission (Yang et al., arXiv:2405.12575)."}, "notes": ["These values belong to the calculated collinear order, which may well not be the real one, and another order would have others.", "The splittings leave out spin–orbit coupling, and are between each band and the same band of the other spin at its k-point. A mean splitting is over a mesh of 251 k-points that is skewed to keep off the planes where symmetry allows no splitting. Bands are paired in order of energy, which understates a splitting where they cross.", "The remaining notes are on the crystal's structure and ground state.", "In our tests on five chlorides and bromides, the gap in r²SCAN with a U was up to 1.5 eV too narrow. We have tested no fluoride, whose gap may be several eV too narrow.", "r²SCAN+U can choose the wrong magnetic order, or give one to a crystal that really has none."], "caution": "Some of these results are doubtful; see the notes after them.", "structure": {"cell": {"a": 21.013, "b": 7.667, "c": 7.437}, "sites": [["Na", "4a", 0, 0, 0], ["Na", "8e", 0.2601, 0, 0], ["Na", "8g", 0.1231, 0.2542, 0.25], ["Mn", "4b", 0, 0.5, 0], ["Zr", "8g", 0.1355, 0.7823, 0.25], ["F", "4c", 0, 0.388, 0.25], ["F", "8g", 0.0724, 0.9938, 0.25], ["F", "8g", 0.1614, 0.5241, 0.25], ["F", "8g", 0.1951, 0.9919, 0.25], ["F", "16h", 0.0659, 0.2944, 0.5624], ["F", "16h", 0.1841, 0.2386, 0.5132]], "relaxed_in": "r²SCAN+U (U = 1.7 eV on Mn)", "starting_structure": "a measured one from the Crystallography Open Database"}, "values": {"is_altermagnet": true, "largest_spin_moment_within_a_sphere_μB": 4.2, "wave_type": "d", "mean_splitting_in_the_top_1_eV_of_filled_states_eV": 0.001, "mean_splitting_in_the_bottom_1_eV_of_empty_states_eV": 0.004, "largest_splitting_in_those_filled_states_eV": 0.003, "is_clearly_below_other_sorts_of_order": false, "best_other_order_less_best_altermagnet_meV_per_magnetic_atom": 0.0}, "ground_state": {"method": "r²SCAN+U", "program": "dft", "energy_above_hull_meV_per_atom": 5, "magnetic_order": "antiferromagnetic"}, "notes_on_the_results": {"notes": ["In the calculated order, spins are opposed in all of the Mn–Mn pairs at 3.72 Å. The real crystal's pattern can be another.", "It is an altermagnet, of d-wave type. No translation or inversion takes one spin's atoms to the other's, but a twofold rotation does. So the two spins' bands are split, with a sign that changes across two surfaces through Γ. Of the orders that were searched, the best that isn't an altermagnet lies within 0.5 meV per Mn of it, which is too close to rank. That compares the best order of each sort on the structure and k-points of the search's rougher runs, and so leaves out what each gains by relaxing. The two oppose about the same shares of the near pairs of spins, so a list of orders by those shares may show them as one. An order that alternates from cell to cell is no altermagnet. For each of the 5 distinct ways to double the cell, the one that is most like this order was also run, with no atom moved from this order's own relaxed structure. The lowest of those, which alternates across the (100) planes, lies within 0.5 meV per Mn of it, which is too close to rank. The energy that is given for the best other order counts the lowest of the doubled cells too."]}, "run_times": {"this_property": ["r²SCAN+U single point with band energies (46 atoms, 75 k-points, bands at 125 k-points, spin-polarised): 1.9 min on 16 vCPUs (AMD EPYC).", "r²SCAN+U single point, 6 runs (spin-polarised): from 37 s (46 atoms, 48 k-points) to 94 s (92 atoms, 24 k-points) on 16 vCPUs (AMD EPYC), summing to 7.0 min.", "Together these used 2.4 vCPU-hours."]}}